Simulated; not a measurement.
{"formula": "K2CoF4", "space_group": "C2/m", "property": "magnetic ordering temperature, exchange couplings and magnons", "method": {"name": "r²SCAN+U (U = 2.3 eV on Co) fit to collinear orders' energies, with a classical Monte Carlo", "program": "The DFT code and UppASD 6.0.2", "known_error": "On oxides and fluorides with a U it was mostly too low, and came within a quarter of the measured ordering temperature for 7 of 9 in our first test but only 1 of 11 in a second, where it gave 0.1 to 2 times the measured one, and it was far too high for a ferromagnetic iodide."}, "notes": ["The couplings are from the energies of collinear orders, with the relaxed crystal held. 16 runs were made, in cells of up to 28 atoms. The k-meshes have 24 to 48 points.", "The magnons are from linear spin-wave theory without anisotropy.", "The Curie–Weiss temperature is much rougher than an ordering temperature, and can have the wrong sign where couplings compete.", "A coupling's neighbours are the number of such pairs that an atom of its first site has, on average.", "With the same couplings, quantum spins S would have mean-field and Curie–Weiss temperatures (S + 1)/S times as large as these classical ones.", "With a U the couplings and magnons may still be too strong. Classical spins order too low, which can hide that in the temperature.", "The remaining notes are on the crystal's structure and ground state.", "In our tests on five chlorides and bromides, the gap in r²SCAN with a U was up to 1.5 eV too narrow. We have tested no fluoride, whose gap may be several eV too narrow.", "r²SCAN+U can choose the wrong magnetic order, or give one to a crystal that really has none.", "With a U, an order of the d orbitals can distort a crystal far more than it really does."], "caution": "Some of these results are doubtful; see the notes after them.", "values": {"neel_temperature_K": 57, "mean_field_temperature_K": 138, "curie_weiss_temperature_K": -143, "model_keeps_the_order": true, "magnon_bandwidth_meV": 24, "fastest_magnon_speed_km_per_s": 10, "slowest_magnon_speed_km_per_s": 0.28, "mean_spins_with_what_they_induce_μB": {"Co": 3.0}, "chief_couplings": [{"pair": "Co–Co", "distance_Å": 4.06, "neighbours": 4, "spins": "opposed", "J_meV": -9.1}, {"pair": "Co–Co", "distance_Å": 5.74, "neighbours": 4, "spins": "parallel", "J_meV": -0.12}, {"pair": "Co–Co", "distance_Å": 7.14, "neighbours": 4, "spins": "parallel", "J_meV": 0.0}, {"pair": "Co–Co", "distance_Å": 8.12, "neighbours": 4, "spins": "parallel", "J_meV": -0.03}]}, "measured": ["The measured magnetic order is antiferromagnetic, by magnetic measurements, at low temperature (Breed et al., Physica, 1969).", "The measured Néel temperature is 107 K, by magnetic measurements (Breed et al., Physica, 1969).", "A real order can be non-collinear, or repeat over a longer distance than any of the few arrangements that are calculated.", "Measured on K2CoF4 (I4/mmm): Néel temperature 107.85 K (neutron scattering).", "Measured on K2CoF4 (K2NiF4 type, I4/mmm): Néel temperature 107.8 K."], "structure": {"cell": {"a": 5.738, "b": 5.749, "c": 7.132, "beta": 113.69}, "sites": [["K", "4i", 0.3528, 0, 0.7103], ["Co", "2a", 0, 0, 0], ["F", "4e", 0.25, 0.25, 0], ["F", "4i", 0.1527, 0, 0.3111]], "relaxed_in": "r²SCAN+U (U = 2.3 eV on Co)", "starting_structure": "a calculated one from the Materials Project"}, "ground_state": {"method": "r²SCAN+U", "program": "dft", "energy_above_hull_meV_per_atom": 0, "magnetic_order": "antiferromagnetic"}, "notes_on_the_results": {"notes": ["They are fitted to E = −Σ J e·e over pairs of unit vectors, so a positive J favours parallel spins. There are 7 couplings, out to 8.1 Å, which take in those of longer bonds. Of the couplings, 2 are too small to tell from none, and taken as none. The fit misses the energies by 0.00 meV per spin, where those energies span 36 meV per spin.", "All of one atom's couplings add up to: Co +35.7 meV. In such a sum each counts as positive where it favours this order. In the model, parallel spins lie 36 meV per spin above this order, with the structure held.", "In the model this order is stable against every small turn, so no spiral, canting or other order lies lower.", "In one direction its order has next to no stiffness, since its layers or chains are hardly coupled or since couplings cancel, and a lone layer or chain of such spins never quite orders. So the Monte Carlo's figure is only an estimate: the temperature at which the order spreads across the finite sample that was simulated, or across one of its layers. Whether and where the real crystal orders would depend on its anisotropy and on quantum fluctuations, which are left out.", "The remaining notes are on the crystal's structure and ground state.", "The crystal's structure is within 0.1 Å of space group I4/mmm.", "The crystal's relaxation began in space group I4/mmm with 7 atoms in the primitive cell, and didn't keep that symmetry."]}, "run_times": {"this_property": ["r²SCAN+U single point, 2 runs (14 atoms, 48 k-points, spin-polarised): 13 to 18 s each on 4 vCPUs (AMD EPYC).", "r²SCAN+U single point, 14 runs (28 atoms, 24 k-points, spin-polarised): 10 to 25 s each on 16 vCPUs (AMD EPYC), summing to 3.8 min.", "UppASD, classical Heisenberg Monte Carlo temperature scan with the model's ground state and spin waves (2 spins and 16 couplings per cell, supercells of some thousands of spins): 59 s on 16 vCPUs (AMD EPYC).", "Together these used 78 vCPU-minutes."]}}